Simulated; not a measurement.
{"formula": "Gd2MoO6", "space_group": "I4_1/acd", "property": "Bader charges", "method": {"name": "r²SCAN, with Bader's analysis of the density", "program": "our DFT code", "known_error": "In our tests on over 100 crystals, our DFT code's and VASP's mean charges of an element differed by 0.01 e in the median, and by about 0.3 e at most, in perchlorates, where our DFT code's match a calculation with all the electrons."}, "notes": ["Sites are numbered by element in the order of the structure's list, and are given only where an element's atoms differ by 0.05 e or more.", "A Bader charge is not an oxidation state: in a salt it's usually smaller, and in an alloy it also counts how the atoms share the space.", "Our own script averages the atoms' charges, and gives any maximum of the density on a bond between two like atoms of a non-metal or metalloid to those atoms.", "The remaining notes are on the crystal's structure and ground state.", "The gap in r²SCAN is typically 20 to 30% too narrow, by our tests.", "r²SCAN can choose the wrong magnetic order, or give one to a crystal that really has none."], "values": {"mean_charges_e": {"Gd": 2.19, "Mo": 2.77, "O": -1.19}, "charges_of_unlike_sites_e": {"O1": -1.36, "O2": -1.11}, "mean_basin_volumes_Å3": {"Gd": 14.4, "Mo": 9.6, "O": 13.6}}, "structure": {"origin_choice": 2, "cell": {"a": 5.548, "c": 31.24}, "sites": [["Gd", "16d", 0, 0.25, 0.0373], ["Mo", "8a", 0, 0.25, 0.375], ["O", "16e", 0.2427, 0, 0.25], ["O", "32g", 0.1722, 0.0741, 0.8382]], "relaxed_in": "r²SCAN", "starting_structure": "a guess, made by putting other elements into another crystal's structure, and relaxing or resizing it with learned potentials"}, "ground_state": {"method": "r²SCAN", "program": "our DFT code", "energy_above_hull_meV_per_atom": 9, "magnetic_order": "antiferromagnetic"}, "notes_on_the_results": {"notes": ["The remaining notes are on the crystal's structure and ground state.", "The crystal lies 9 meV per atom above another structure of this formula, one from the Materials Project in space group C2/c."]}, "run_times": {"this_property": ["Our DFT code, r²SCAN single point with Bader charges (36 atoms, 100 k-points, spin-polarised): 1.9 min on 16 vCPUs (AMD EPYC)."]}}